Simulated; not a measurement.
{"formula": "K3GeTe3", "space_group": "C2/c", "property": "refractive index and optical absorption", "method": {"name": "r²SCAN+rVV10 by independent particles, moved to HSE06's gap, without excitons, local fields, phonons or spin–orbit coupling", "program": "dft", "known_error": "In our tests on 54 crystals with direct gaps over 1.2 eV, it missed the refractive index measured below the gap by 3% on average, while Abbe numbers were about a quarter too high, and absorption near the edge was often only half the measured."}, "notes": ["If p, d or f levels of Te form a band edge, spin–orbit coupling mixes them, which can brighten a weak or forbidden transition, though not one that parity forbids, and can shrink the spread between polarisations.", "The onsets share the error of HSE06's gap. In our tests on 150 semiconductors to which it gave 1 to 4 eV, HSE06 missed the measured gap by 0.3 eV on average, and was up to about 1 eV too narrow in ionic ones.", "Coordinates of k are in the reciprocal axes of the conventional cell.", "The remaining notes are on the crystal's structure and ground state.", "The gap in r²SCAN+rVV10 is typically 20 to 30% too narrow, by our tests."], "caution": "Some of these results are doubtful; see the notes after them.", "structure": {"cell": {"a": 15.949, "b": 13.439, "c": 9.633, "beta": 95.6}, "sites": [["K", "4e", 0, 0.0929, 0.25], ["K", "4e", 0, 0.3987, 0.25], ["K", "8f", 0.0895, 0.293, 0.6338], ["K", "8f", 0.2284, 0.0167, 0.7121], ["Ge", "8f", 0.1786, 0.2556, 0.042], ["Te", "8f", 0.0847, 0.1153, 0.9324], ["Te", "8f", 0.1116, 0.426, 0.9682], ["Te", "8f", 0.1895, 0.2389, 0.3124]], "relaxed_in": "r²SCAN+rVV10", "starting_structure": "a measured one from the Crystallography Open Database"}, "values": {"refractive_index_at_long_wavelengths": 2.35, "electronic_permittivity": 5.53, "refractive_index_at_589_nm": 2.88, "refractive_index_at_589_nm_by_polarisation": {"along b": 2.66, "at 17° from c": 2.89, "at 22° from a": 3.09}, "birefringence_at_long_wavelengths": 0.137, "birefringence_at_589_nm": 0.433, "abbe_number": null, "onset_of_direct_absorption_at_1_per_μm_eV": 2.04, "onset_above_band_gap_eV": 0.09, "onset_of_direct_absorption_at_10_per_μm_eV": 2.33, "direct_absorption_at_589_nm_per_μm": 2.2, "efficiency_of_an_ideal_solar_cell_0.5_μm_thick_by_direct_absorption_percent": 20.7}, "ground_state": {"method": "r²SCAN+rVV10", "program": "dft", "energy_above_hull_meV_per_atom": 0, "magnetic_order": "none"}, "notes_on_the_results": {"notes": ["Every transition is moved up by 0.46 eV, which makes the least direct gap 2.01 eV, as in HSE06. The band gap in HSE06 is 1.95 eV, and without phonons nothing is absorbed between the two.", "The transition across r²SCAN+rVV10's least direct gap, at a point near k = (1, 0, −0.33), is weak: its Kane energy 2|p|²/m is 0.50 eV, as a mean over polarisations. The first transition at that point whose mean Kane energy is 1 eV or more lies 0.11 eV higher.", "Some polarisation reaches 1 per μm at 2.01 eV, and at 2.20 eV all of them do, a spread of 0.19 eV. The first polarisation lies at 11° from c and the last along b, 90° apart.", "Up to 9 eV, the mean ε₂, smoothed by 0.1 eV, has peaks of 3.4 at 2.6 eV and 8.9 at 6.0 eV.", "Light of 589 nm lies above the direct gap, so the index there is the real part of a complex one, which we haven't tested and which can change fast with the wavelength. The mean index rises by 0.0433 from 656 to 486 nm, for an Abbe number of 43.7, which doesn't count, since the crystal absorbs at or near those wavelengths.", "Sunlight (AM1.5G) offers 15.6 mA/cm² above the band gap of 1.95 eV, of which a film 500 nm thick on a mirror, with no reflection at its front, absorbs 13.6 by direct transitions. With only the radiative loss of a perfect absorber with that gap, a film's efficiency would be 20.7%.", "Spin–orbit coupling, which is left out, narrows the least direct gap by 0.11 eV, and may move the onsets by as much."]}, "run_times": {"this_property": ["HSE06 single point with band energies (28 atoms, 9 k-points, bands at 6 k-points): 40 s on 32 vCPUs (AMD EPYC).", "r²SCAN+rVV10 single point with independent-particle optics (28 atoms, 24 k-points, 12-point k-mesh for the optics, 351 bands, k·p interpolation between the k-points): 2.2 min on 16 vCPUs (Intel Xeon).", "r²SCAN+rVV10 single point with independent-particle optics (28 atoms, 24 k-points, 1 k-point for the optics, 58 empty bands): 67 s on 16 vCPUs (Intel Xeon).", "Together these used 75 vCPU-minutes."]}}